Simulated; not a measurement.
{"material": "amorphous Ge₄₇Se₃₁Te₂₂", "family": "infrared chalcogenide glasses", "design": {"base": "Ge", "second": "Se", "second_percent": 31, "third": "Te", "third_percent": 22, "fourth": null, "fourth_percent": 0}, "nominal_atomic_percent": {"Ge": 47.0, "Se": 31.0, "Te": 22.0}, "method": "One cell of this glass, which learned potentials quenched from the melt and DFT then relaxed. One cell's values scatter about the glass's. The melts were cooled under a load, which was chosen to bring six trial glasses near their measured densities. So fast a quench leaves more disorder than a real glass has, and the composition may really crystallise or unmix. VASP then calculated the cells in r²SCAN+rVV10 at one k-point, without spin. A cell counts as relaxed if no force is over 0.15 eV/Å. A learned potential proposes how the ions follow a strain or a field, and directions in which it slides are pinned. That can leave one cell's modulus a fifth too high. The moduli are Voigt's averages, an upper bound. Neighbours are counted within 0.4 Å of the sum of their covalent radii but not across four-membered rings, and their means are over the atoms. The mean bond length averages each kind of bond's median. The formation energy is from the elements' crystals and molecules, whose runs had their own cutoff and k-meshes, with no correction. The electrons' responses are plain r²SCAN's. The spectrum is of independent electrons on a finer mesh, with the empty bands raised by HSE06's shift. Tauc's line is fitted where α is 100,000 to 400,000 per cm. The index is at 1550 nm, from that spectrum alone. The index leaves out the defects' absorption, below the Tauc gap or under 0.25 eV in r²SCAN. A nearly gapless cell's index can be a fifth from the others'.", "check_against_measurements": {"summary": "Against measurements on chalcogenide films and glasses, this method's mean error, and its root-mean-square error in a change, were: density 3% low and 4% (32 cases, and 1 with no value); Young's modulus 14% low and 20% (32 cases); index 7% high and 11% (18 cases); dielectric constant κ 4% high and 24% (8 cases, and 2 with no value); Tauc gap 22% low and 29% (27 cases). Over amorphous materials of all sorts, they were 1% high and 2% for 50 bond lengths, and 1% high and 13% for 53 coordination numbers. Between like materials the Tauc gap did no better than predicting no change. There were too few cases to judge dielectric constant κ. No formation energy or thermal conductivity was compared.", "properties": {"density": {"bar": "met", "least_change_taken_as_resolved": "10%"}, "Young's modulus": {"bar": "missed, with an error in a change of 20%, against a bar of 13% and 44% for predicting no change", "least_change_taken_as_resolved": "22%"}, "refractive index": {"bar": "missed, with an error in a change of 11%, against a bar of 3.5% and 22% for predicting no change", "least_change_taken_as_resolved": "13%"}, "mean bond length": {"bar": "missed, with an error in a change of 2.7% among films, against a bar of 2% and 22% for predicting no change", "least_change_taken_as_resolved": "4%"}, "mean coordination number": {"bar": "missed, with an error in a change of 13% (15% among films), against a bar of 10% and 69% for predicting no change", "least_change_taken_as_resolved": "17%"}}, "failed": {"Tauc gap, between like materials": "an error in a change of 29%, against a bar of 9% and 24% for predicting no change"}}, "doubts": ["Its gap in r²SCAN is under 0.25 eV on the spectrum's finer mesh, and defect levels often inflate such a cell's ε∞, which here is 13.4."], "atoms_in_the_cell": {"Ge": 47, "Se": 31, "Te": 22}, "density_g_per_cm3": 5.06, "youngs_modulus_gpa": 28.918, "mean_coordination": 3.02, "mean_bond_length_angstrom": 2.584, "formation_energy_ev_per_atom": -0.061, "static_dielectric_constant": 22.648, "refractive_index": 4.021, "tauc_gap_ev": 0.607, "bulk_modulus_gpa": 18.513, "shear_modulus_gpa": 11.664, "electronic_dielectric_constant": 13.433, "hse06_gap_between_levels_at_gamma_ev": 0.706, "failures": [], "structure_from_the_learned_potential": {"cubic_cell_side_angstrom": 14.116, "positions_angstrom": {"Ge": [[4.27, 2.987, 12.153], [5.002, 2.839, 4.398], [1.871, 9.518, 5.31], [6.458, 13.343, 5.694], [0.008, 12.872, 13.936], [9.528, 9.707, 1.286], [5.505, 9.032, 2.25], [13.206, 7.04, 0.032], [4.698, 11.1, 9.829], [8.559, 5.724, 0.297], [11.487, 2.555, 5.584], [9.445, 12.722, 13.242], [4.65, 5.178, 1.58], [8.294, 2.134, 3.873], [10.32, 5.289, 2.107], [10.783, 7.15, 6.236], [1.751, 8.794, 1.662], [13.99, 7.422, 8.375], [6.427, 10.118, 8.295], [13.914, 6.584, 3.592], [10.433, 13.895, 2.698], [10.358, 3.046, 10.098], [3.947, 6.97, 8.315], [13.4, 0.913, 8.569], [7.858, 3.928, 12.895], [6.163, 7.011, 5.294], [3.126, 0.857, 12.552], [7.179, 4.726, 10.598], [7.214, 10.274, 12.625], [3.979, 10.596, 4.152], [0.386, 3.322, 8.644], [2.282, 5.086, 9.787], [0.002, 2.167, 12.229], [13.14, 9.708, 8.012], [3.294, 4.391, 5.506], [12.569, 2.59, 3.186], [4.8, 10.677, 12.247], [6.56, 0.046, 11.46], [1.862, 12.345, 8.341], [7.894, 8.207, 8.928], [1.179, 9.633, 11.919], [12.112, 5.84, 8.03], [1.32, 1.457, 4.997], [8.645, 10.821, 4.777], [14.095, 12.817, 10.153], [9.283, 8.895, 12.155], [2.915, 14.027, 3.895]], "Se": [[5.909, 3.007, 13.911], [11.135, 9.538, 6.758], [8.045, 12.078, 11.161], [12.688, 0.361, 2.22], [3.448, 8.938, 12.969], [4.561, 1.147, 2.742], [12.593, 10.856, 9.989], [0.799, 6.941, 10.504], [13.437, 4.355, 6.65], [5.129, 5.21, 6.99], [1.7, 1.174, 10.654], [9.947, 6.674, 12.714], [9.909, 0.462, 4.931], [8.791, 4.378, 8.92], [11.971, 3.846, 1.188], [6.415, 7.019, 10.419], [2.634, 10.167, 9.162], [5.104, 9.005, 6.641], [0.127, 9.111, 3.681], [0.825, 3.155, 3.423], [2.573, 4.663, 12.213], [8.396, 6.976, 6.972], [14.02, 9.47, 0.115], [1.102, 6.332, 1.423], [6.556, 1.637, 6.011], [6.43, 4.337, 3.158], [1.558, 12.12, 12.098], [0.399, 11.134, 6.577], [9.912, 8.936, 9.877], [7.681, 11.389, 0.58], [6.98, 12.344, 3.644]], "Te": [[5.328, 3.072, 9.81], [12.468, 14.015, 11.984], [11.609, 7.563, 2.288], [10.753, 1.087, 8.462], [3.902, 12.703, 5.992], [13.343, 0.284, 5.929], [7.892, 12.198, 7.582], [9.674, 2.119, 12.443], [3.944, 7.181, 3.552], [2.264, 11.975, 2.484], [6.266, 7.009, 0.243], [11.07, 10.507, 13.111], [12.401, 4.633, 10.444], [7.85, 8.511, 3.456], [2.617, 2.262, 7.11], [1.394, 1.157, 0.34], [9.665, 4.581, 4.524], [1.735, 7.119, 6.537], [4.887, 13.11, 13.443], [10.834, 11.302, 3.014], [4.756, 13.638, 9.476], [8.598, 0.955, 1.344]]}}, "structure_relaxed_by_dft": {"cubic_cell_side_angstrom": 14.169, "positions_angstrom": {"Ge": [[4.294, 2.874, 12.069], [5.035, 2.896, 4.433], [1.932, 9.586, 5.457], [6.502, 13.417, 5.684], [0.038, 12.996, 14.052], [9.601, 9.585, 1.29], [5.57, 9.015, 2.306], [13.176, 7.434, 0.14], [4.711, 11.148, 9.802], [8.524, 5.71, 0.395], [11.521, 2.57, 5.662], [9.588, 12.558, 13.454], [4.615, 5.131, 1.582], [8.261, 2.068, 3.82], [10.295, 5.382, 2.258], [10.787, 7.176, 6.252], [1.884, 8.925, 1.785], [13.968, 7.492, 8.488], [6.414, 10.137, 8.23], [14.142, 6.595, 3.525], [10.491, 13.972, 2.611], [10.458, 3.108, 10.243], [3.819, 6.911, 8.434], [13.444, 0.948, 8.644], [7.835, 3.929, 12.986], [6.21, 7.001, 5.348], [3.166, 0.7, 12.445], [7.26, 4.785, 10.676], [7.268, 10.229, 12.59], [4.067, 10.67, 4.15], [0.388, 3.346, 8.597], [2.243, 5.094, 9.735], [14.166, 2.126, 12.246], [13.073, 9.795, 8.07], [3.321, 4.481, 5.494], [12.556, 2.683, 3.23], [4.823, 10.622, 12.213], [6.65, 14.144, 11.609], [1.78, 12.46, 8.341], [7.862, 8.216, 8.907], [1.036, 9.658, 12.189], [12.095, 5.867, 8.128], [1.282, 1.467, 5.029], [8.788, 11.047, 4.612], [14.108, 12.871, 10.191], [9.295, 8.79, 12.105], [2.873, 14.086, 3.909]], "Se": [[5.821, 2.987, 13.928], [11.116, 9.596, 6.714], [8.218, 12.115, 11.292], [12.767, 0.468, 2.242], [3.426, 8.894, 12.922], [4.505, 1.22, 2.784], [12.4, 11.089, 9.915], [0.908, 7.043, 10.542], [13.406, 4.405, 6.642], [5.102, 5.27, 7.041], [1.628, 1.08, 10.623], [9.872, 6.573, 12.742], [9.938, 0.418, 4.862], [8.981, 4.569, 9.073], [11.979, 4.002, 1.268], [6.364, 7.038, 10.419], [2.607, 10.297, 9.139], [5.119, 9.076, 6.535], [0.212, 9.14, 3.758], [0.787, 3.183, 3.46], [2.614, 4.577, 12.126], [8.399, 6.897, 7.009], [14.123, 9.761, 0.394], [1.132, 6.524, 1.25], [6.554, 1.664, 6.066], [6.479, 4.328, 3.087], [1.526, 12.094, 12.205], [0.349, 11.166, 6.631], [9.939, 8.821, 9.839], [7.719, 11.218, 0.572], [6.943, 12.472, 3.586]], "Te": [[5.502, 3.051, 9.796], [12.49, 14.031, 12.059], [11.661, 7.633, 2.571], [10.791, 1.224, 8.491], [3.956, 12.752, 6.003], [13.368, 0.287, 6.007], [7.962, 12.154, 7.507], [9.694, 2.13, 12.537], [3.955, 7.143, 3.533], [2.407, 12.056, 2.408], [6.237, 7.014, 0.295], [11.149, 10.278, 13.112], [12.549, 4.616, 10.546], [7.943, 8.624, 3.571], [2.63, 2.308, 7.095], [1.509, 1.213, 0.256], [9.647, 4.504, 4.646], [1.64, 7.136, 6.616], [4.927, 13.0, 13.483], [11.046, 11.41, 2.716], [4.901, 13.705, 9.544], [8.575, 0.861, 1.253]]}}, "run_times": ["melt and quench on a learned NEP in LAMMPS, and an anneal on PET-MAD-S 1.6, 6 runs (100 atoms): 724 to 1,410 s each on 4 vCPUs (AMD EPYC, Intel Xeon).", "r²SCAN+rVV10 relaxation in VASP, 6 runs (100 atoms): 680 to 1,729 s each on 16 vCPUs (AMD EPYC, Intel Xeon).", "r²SCAN response to a field in VASP, 4 runs (100 atoms): 1,734 to 3,363 s each on 16 vCPUs (AMD EPYC, Intel Xeon).", "r²SCAN+rVV10 force constants in VASP, 4 runs (100 atoms): 454 to 689 s each on 16 vCPUs (AMD EPYC).", "r²SCAN+rVV10 elastic constants in VASP, 6 runs (100 atoms): 658 to 1,295 s each on 16 vCPUs (AMD EPYC, Intel Xeon).", "HSE06 levels in VASP, 4 runs (100 atoms): 156 to 221 s each on 16 vCPUs (AMD EPYC, Intel Xeon).", "r²SCAN optical spectrum in VASP, 4 runs (100 atoms): 342 to 605 s each on 16 vCPUs (AMD EPYC, Intel Xeon)."]}